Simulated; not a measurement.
{"formula": "Sc4Zr5", "space_group": "I4/mmm", "property": "plasma frequency and Fermi velocity", "method": {"name": "r²SCAN", "program": "The DFT code and BoltzTraP2 26.3.1", "known_error": "In our tests on 28 metals, its plasma frequencies missed the measured ones by 13% in the median and were mostly too high, most of all in the magnets Fe and FeSn, at 1.7 and 2.6 times the measured."}, "notes": ["BoltzTraP2 interpolated the bands from 1595 irreducible k-points. The sums over the Fermi surface are at 300 K, without spin–orbit coupling. The plasma frequency is Drude's, unscreened. All electrons are taken to have one mean free path λ, which isn't calculated. Correlations that make electrons heavier are left out."], "structure": {"cell": {"a": 9.742, "c": 4.489}, "sites": [["Sc", "8h", 0.3335, 0.3335, 0], ["Zr", "2a", 0, 0, 0], ["Zr", "8i", 0.3373, 0, 0]], "relaxed_in": "r²SCAN", "starting_structure": "a calculated one from the Alexandria database"}, "values": {"plasma_frequency_eV": 2.96, "rms_fermi_velocity_1e5_m_per_s": 2.44, "resistivity_times_mean_free_path_1e-16_ohm_m2": 14.9, "lowest_plasma_frequency_eV": 2.89, "highest_plasma_frequency_eV": 2.99, "resistivity_times_mean_free_path_along_best_axis_1e-16_ohm_m2": 14.2, "resistivity_times_mean_free_path_along_worst_axis_1e-16_ohm_m2": 16.6}, "ground_state": {"method": "r²SCAN", "program": "dft", "energy_above_hull_meV_per_atom": 78, "magnetic_order": "none"}, "notes_on_the_results": {"notes": ["The plasma frequency is 2.99 eV in the ab plane and 2.89 along c, with a root mean square of 2.96. On their own k-mesh, these sums have 1.33 states per eV and atom at the Fermi level.", "The resistivity times λ is 14.2 × 10⁻¹⁶ Ω m² in the ab plane and 16.6 along c, with a harmonic mean of 14.9.", "The remaining notes are on the crystal's structure and ground state.", "Another structure of this formula, one from Alexandria in space group I4/mmm too but with its atoms arranged differently, lies 10 meV per atom below the crystal."]}, "run_times": {"this_property": ["r²SCAN single point with band energies (9 atoms, 192 k-points, bands at 48 k-points): 22 s on 4 vCPUs (Intel Xeon).", "r²SCAN single point with band energies, 8 runs (9 atoms, 192 k-points): from 11 s (bands at 110 k-points) to 51 s (bands at 1,595 k-points) on 16 vCPUs (Intel Xeon), summing to 2.9 min.", "BoltzTraP2, band interpolation and Boltzmann transport, 5 runs (9 atoms, 13 bands): from 3 s (48 irreducible k-points) to 20 s (1,595 irreducible k-points) on 4 vCPUs (AMD EPYC), summing to 38 s.", "Together these used 51 vCPU-minutes."]}}